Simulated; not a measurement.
{"formula": "YFe2Ge2", "space_group": "I4/mmm", "property": "optical response and colour of a metal", "method": {"name": "r²SCAN", "program": "dft", "known_error": "In our tests on 21 metals, its reflectance near 633 nm missed the measured one by 4 percentage points in the median, but by 19 to 28 in copper, TiN and AuAl₂, and in an earlier test by 38 in VN."}, "notes": ["The spectrum is that of independent particles, without local fields or spin–orbit coupling. The free electrons' damping isn't calculated, but taken as 0.1 eV. The transitions between bands are smeared by 0.1 eV, and their lifetimes, which would smooth peaks and dips, are left out.", "A reflectance is a flat surface's at normal incidence, and the colour is that of its mirror reflection in daylight. They and ε are means over polarisations. The film is free-standing and has that mean ε, and the sunlight is AM1.5G. The sphere is far smaller than the wavelength, and a value for a range is a mean over photon energy.", "These are the figures of the magnetic order that is given, and can change much with that order. The plasma energy and colour can be far off if the moments are false.", "The lowest plasmon is taken as the first energy at which ε₁ rises through zero with an ε₂ under 2, or under 5 if that zero is sharp. The strongest peak of energy loss can lie far higher. Over 8 eV ε₁ often grazes zero, so the plasmon can be many eV wide, and another zero could have counted. Its energy hasn't been tested against measurement.", "The remaining notes are on the crystal's structure and ground state.", "r²SCAN can give a metal moments that are too large, or that the real one lacks, and can choose the wrong order."], "values": {"unscreened_plasma_energy_of_free_electrons_eV": 3.89, "least_unscreened_plasma_energy_over_polarisations_eV": 3.69, "polarisation_of_plasmon_and_onset": "along c", "lowest_plasmon_eV": 16.38, "interband_onset_eV": null, "reflectance_percent": {"450 nm": 41, "550 nm": 45, "633 nm": 51, "650 nm": 52}, "permittivity_at_633_nm": {"ε1": -0.93, "ε2": 16}, "interband_ε2": {"0.5 eV": 27, "0.75 eV": 27, "1 eV": 28, "1.25 eV": 26, "1.5 eV": 24, "2 eV": 15, "3 eV": 10, "5 eV": 9.4}, "plasmonic_quality_−ε1/ε2_at_633_nm": 0.06, "colour_CIELAB": {"L*": 73, "a*": 3, "b*": 5, "C*": 6}, "sunlight_absorbed_by_an_opaque_piece_percent": 48, "daylight_through_a_10_nm_film_percent": 33, "width_of_hyperbolic_range_eV": 0.0, "absorption_of_a_small_sphere_in_water_um2_per_um3": {"400 to 700 nm": 18, "700 to 1350 nm": 5.6}, "mean_interband_ε2_from_800_to_2500_nm": 26}, "structure": {"cell": {"a": 3.919, "c": 10.878}, "sites": [["Y", "2a", 0, 0, 0], ["Fe", "4d", 0, 0.5, 0.25], ["Ge", "4e", 0, 0, 0.3857]], "relaxed_in": "r²SCAN", "starting_structure": "a calculated one from the Materials Project"}, "ground_state": {"method": "r²SCAN", "program": "dft", "energy_above_hull_meV_per_atom": 0, "magnetic_order": "ferromagnetic"}, "notes_on_the_results": {"notes": ["The free electrons' plasma energy is 3.89 eV (3.7 across c and 4.3 along c). The plasmon is given for light polarised along c, where the crystal conducts best. That polarisation's ε₁ first rises through zero at 2.23 eV, but with an ε₂ of 11 that is too damped to count as a plasmon. The lowest zero that is sharp, or has little loss, is the plasmon at 16.38 eV.", "For light polarised along c, the ε₂ of the transitions between bands is already over 1 at 0.3 eV, the lowest energy that is looked at, so no onset is given. A clear window, in which it stays under 1 just above the plasmon, is looked for only where the plasmon lies under 5 eV.", "At 633 nm, by axis, ε is 0.29 + 16i across c and −3.4 + 14i along c. Depending on the polarisation, it reflects 50% across c and 53% along c, a contrast of 3 points.", "The absorption of a small sphere of it in water has no strong, clear peak between 0.5 and 5 eV, but rises to 47 μm² per μm³ by 5 eV. The sphere's plasmon needs ε₁ near −3.5 and a small ε₂.", "From 0.66 eV to 1.79 eV, ε₁ is negative for one polarisation and positive for another, and that is the widest of several such stretches. But to count as hyperbolic it has to be larger in size than ε₂ in both, and no such range is 0.05 eV wide. Within that stretch it comes nearest at 0.88 eV, where ε is 8.8 + 28i across c and −9.4 + 36i along c."]}, "run_times": {"this_property": ["r²SCAN single point with independent-particle optics (5 atoms, 1,568 k-points, 41 empty bands, spin-polarised): 13 min on 4 vCPUs (Intel Xeon)."]}}